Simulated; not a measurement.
{"formula": "La2N", "space_group": "R-3m", "property": "plasma frequency and Fermi velocity", "method": {"name": "r²SCAN+rVV10", "program": "The DFT code and BoltzTraP2 26.3.1", "known_error": "In our tests on 28 metals, its plasma frequencies missed the measured ones by 13% in the median and were mostly too high, most of all in the magnets Fe and FeSn, at 1.7 and 2.6 times the measured."}, "notes": ["BoltzTraP2 interpolated the bands from 290 irreducible k-points. The sums over the Fermi surface are at 300 K, without spin–orbit coupling. The plasma frequency is Drude's, unscreened. All electrons are taken to have one mean free path λ, which isn't calculated. Correlations that make electrons heavier are left out.", "These are the figures of the magnetic order that is given, and can change much with that order.", "The remaining notes are on the crystal's structure and ground state.", "r²SCAN+rVV10 can give a metal moments that are too large, or that the real one lacks, and can choose the wrong order."], "caution": "The crystal's structure or ground state is in some doubt; see the notes after the results.", "values": {"plasma_frequency_eV": 1.95, "rms_fermi_velocity_1e5_m_per_s": 3.64, "resistivity_times_mean_free_path_1e-16_ohm_m2": 49.1, "lowest_plasma_frequency_eV": 1.64, "highest_plasma_frequency_eV": 2.08, "resistivity_times_mean_free_path_along_best_axis_1e-16_ohm_m2": 43.3, "resistivity_times_mean_free_path_along_worst_axis_1e-16_ohm_m2": 66.9, "spin_polarisation_of_current_percent": 5}, "structure": {"cell": {"a": 3.718, "c": 19.615}, "sites": [["La", "6c", 0, 0, 0.2614], ["N", "3a", 0, 0, 0]], "relaxed_in": "r²SCAN+rVV10", "starting_structure": "a calculated one from the Alexandria database"}, "ground_state": {"method": "r²SCAN+rVV10", "program": "dft", "energy_above_hull_meV_per_atom": 27, "magnetic_order": "ferromagnetic"}, "notes_on_the_results": {"notes": ["The plasma frequency is 2.08 eV in the ab plane and 1.64 along c, with a root mean square of 1.95.", "The resistivity times λ is 43.3 × 10⁻¹⁶ Ω m² in the ab plane and 66.9 along c, with a harmonic mean of 49.1.", "The mean plasma frequency is 1.41 eV for the majority spin and 1.35 eV for the minority spin, which add in squares. In these sums the two spins have 0.13 and 0.16 states per eV and atom, with root-mean-square velocities of 3.90 and 3.41 × 10⁵ m/s. With one relaxation time, the current's spin polarisation is 5%, in favour of the majority spin.", "The remaining notes are on the crystal's structure and ground state.", "A distortion to a lower symmetry shifts atoms by up to 0.03 Å, which is averaged out in the structure that is given."]}, "run_times": {"this_property": ["r²SCAN+rVV10 single point with band energies, 3 runs (3 atoms, 2,916 k-points, spin-polarised): from 27 s (bands at 320 k-points) to 30 s (bands at 290 k-points) on 16 vCPUs (AMD EPYC), summing to 86 s.", "BoltzTraP2, band interpolation and Boltzmann transport, 2 runs (3 atoms): 5 s (5 bands, 132 irreducible k-points) and 5 s (6 bands, 290 irreducible k-points) on 4 vCPUs (Intel Xeon).", "Together these used 24 vCPU-minutes."]}}